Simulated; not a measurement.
{"formula": "La4PtAg", "space_group": "F-43m", "property": "relaxed structure and formation energy", "method": {"name": "r²SCAN", "program": "dft", "known_error": "On alloys and other crystals with few anions or none in our tests, it missed measured formation enthalpies by 0.05 eV per atom and volumes by 1.5% on average. Its competing phases and elements may have used any of our builds. Put on one zero, their energies agreed within 0.13 meV per atom in nine of ten, but about one magnetic run in fifty ended in another state."}, "notes": ["A learned potential took the relaxation's first steps, and DFT finished it. No distortion of lower symmetry was looked for, except any that an order of spins or orbitals brings, so the crystal may be unstable against one.", "The values with spin–orbit coupling rest on a further run, with no atom moved. All the others leave it out.", "The hull is built from a list of measured and predicted phases of these elements, in the same method. Most of those were relaxed by a learned potential and then loosely by DFT, which in a few left the potential's cell as it was.", "In our tests the cohesive energies of 22 transition metals missed by 0.4 eV per atom on average, and a compound carries its elements' errors in proportion.", "The states at the Fermi level are averaged over about 0.1 eV.", "A label such as La1 counts that element's sites, in the structure's order.", "The formation energy is relative to double hcp La, fcc Pt and fcc Ag.", "Our list of phases has no other structure of this formula, so none was compared."], "values": {"formation_energy_eV_per_atom": -0.538, "energy_above_hull_meV_per_atom": 21, "cohesive_energy_eV_per_atom": 4.58, "band_gap_eV": 0.0, "states_at_fermi_level_per_eV_per_atom": 1.06, "unenhanced_sommerfeld_coefficient_mJ_per_K2_per_mol_of_atoms": 2.49, "density_g_per_cm3": 7.83, "volume_Å3_per_atom": 30.34, "magnetic_order": "none", "formation_energy_with_spin_orbit_eV_per_atom": -0.533, "band_gap_with_spin_orbit_eV": 0.0, "states_at_fermi_level_with_spin_orbit_per_eV_per_atom": 1.04, "dimensions_of_bonding": 3, "is_polar": false, "nearest_neighbours_Å": {"La–Pt": 2.98, "Ag–Ag": 3.29, "La–Ag": 3.42}, "neighbours": {"La1": "3 Pt at 2.99 Å, 3 Ag at 3.53 Å and 6 La (3 at 3.65 and 3 at 3.75 Å)", "La2": "2 Ag at 3.42 Å, 10 La (2 at 3.65, 4 at 3.77 and 4 at 3.78 Å) and 2 Pt at 3.65 Å", "La3": "2 Pt at 2.98 Å (153° apart), 2 Ag at 3.62 Å and 10 La (2 at 3.75, 4 at 3.77 and 4 at 3.89 Å)", "Pt": "9 La (3 at 2.98, 3 at 2.99 and 3 at 3.65 Å)", "Ag": "3 Ag at 3.29 Å and 9 La (3 at 3.42, 3 at 3.53 and 3 at 3.62 Å) [icosahedron]"}, "lowest_mixture_of_other_formulas": [{"formula": "La7Pt3", "space_group": "P6_3mc", "share_of_atoms": 0.556, "formation_energy_eV_per_atom": -0.844, "structure_is_from": "the Materials Project"}, {"formula": "La2Ag", "space_group": "Pnma", "share_of_atoms": 0.333, "formation_energy_eV_per_atom": -0.181, "structure_is_by_analogy": true}, {"formula": "LaAg", "space_group": "Pnma", "share_of_atoms": 0.111, "formation_energy_eV_per_atom": -0.268, "structure_is_by_analogy": true}], "energy_above_that_mixture_meV_per_atom": 21}, "structure": {"cell": {"a": 14.281}, "sites": [["La", "16e", 0.1028, 0.1028, 0.1028], ["La", "24f", 0.3129, 0, 0], ["La", "24g", 0.5575, 0.25, 0.25], ["Pt", "16e", 0.8933, 0.8933, 0.8933], ["Ag", "16e", 0.3314, 0.3314, 0.3314]], "relaxed_in": "r²SCAN", "before_relaxation": {"source": "a calculated one from the Alexandria database", "space_group": "F-43m", "cell": {"a": 14.288}, "sites": [["La", "16e", 0.1035, 0.1035, 0.1035], ["La", "24f", 0.3128, 0, 0], ["La", "24g", 0.5573, 0.25, 0.25], ["Pt", "16e", 0.8935, 0.8935, 0.8935], ["Ag", "16e", 0.3323, 0.3323, 0.3323]]}}, "notes_on_the_results": {"notes": ["No lower state came from starting with parallel or opposed spins."]}, "run_times": {"relaxation_and_ground_state": ["The learned potential PET-MAD, first guess at the structure, which DFT may not use (24 atoms): 8 s on 4 vCPUs (AMD EPYC).", "r²SCAN single point, 2 runs (24 atoms): 50 s (4×4×4 k-mesh, light settings) and 80 s (16 k-points, spin-polarised) on 4 vCPUs (Intel Xeon).", "r²SCAN single point, 18 runs: from 28 s (24 atoms, 4×4×4 k-mesh, spin-polarised, light settings) to 3.2 min (48 atoms, 32 k-points, spin-polarised, light settings) on 16 vCPUs (Intel Xeon), summing to 22 min.", "r²SCAN relaxation (24 atoms, 4×4×4 k-mesh, 6 steps): 46 s on 16 vCPUs (Intel Xeon).", "r²SCAN single point with band energies (24 atoms, 4×4×4 k-mesh, bands at 32 k-points): 57 s on 16 vCPUs (Intel Xeon).", "r²SCAN single point with density of states (24 atoms, 3×3×3 k-mesh, 6×6×6 k-mesh for the density of states): 24 s on 16 vCPUs (Intel Xeon).", "r²SCAN+SOC single point with density of states (24 atoms, 3×3×3 k-mesh, 6×6×6 k-mesh for the density of states): 3.2 min on 16 vCPUs (Intel Xeon).", "Together these used 7.6 vCPU-hours."]}}